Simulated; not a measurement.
{"formula": "Ba3Ti2O7", "space_group": "Fmm2", "property": "pair of antisites", "of": {"defect": "Ba and Ti on each other's sites", "charge": 0}, "method": {"name": "r²SCAN supercell, relaxed in a fixed cell", "program": "dft", "known_error": "It wasn't checked against measurement; in our tests larger cells changed it by up to 0.52 eV, and may change it by more where the two atoms aren't neighbours or leave their sites."}, "notes": ["Two nearby atoms of unlike elements, from among Ba and Ti, were exchanged in a supercell of 108 atoms that repeats every 12.1 Å, and all atoms were relaxed in the fixed cell.", "Only the neutral defect was calculated, though in a crystal with a gap a charged one may cost less.", "An element's sites are numbered in the order in which the structure lists them.", "The remaining notes are on the crystal's structure and ground state.", "The gap in r²SCAN is typically 20 to 30% too narrow, by our tests."], "structure": {"cell": {"a": 5.697, "b": 21.234, "c": 5.714}, "sites": [["Ba", "4a", 0, 0, 0], ["Ba", "8c", 0, 0.1835, 0.0014], ["Ti", "8c", 0, 0.095, 0.4882], ["O", "4a", 0, 0, 0.5147], ["O", "8c", 0, 0.1861, 0.5142], ["O", "16e", 0.245, 0.0945, 0.2659]], "relaxed_in": "r²SCAN", "starting_structure": "a calculated one from the Materials Project"}, "values": {"energy_to_exchange_two_nearby_atoms_eV": 5.37}, "ground_state": {"method": "r²SCAN", "program": "dft", "energy_above_hull_meV_per_atom": 5, "magnetic_order": "none"}, "notes_on_the_results": {"notes": ["The cheapest pair is Ba2–Ti (3.41 Å), whose exchange takes 5.37 eV.", "The mean distance to the atoms that were nearest to each site goes from 2.81 to 2.65 Å with Ti on Ba2's site (9 O, which end at 1.79 to 3.96 Å) and from 1.93 to 2.52 Å with Ba on Ti's site (4 O, which end at 2.38 to 2.74 Å). Those atoms are each site's nearest before the swap, and needn't be so afterwards. The distances that shorten by 0.4 Å or more, to under 3.6 Å, are 2 O–Ti from 2.82 to 1.81 Å, 1 O–Ti from 2.85 to 1.93 Å, 1 Ba–Ti from 4.03 to 3.31 Å, 1 O–Ti from 2.74 to 2.03 Å, 1 Ti–Ti from 3.48 to 2.88 Å, 1 O–Ti from 2.74 to 2.17 Å and 7 more, which may include new bonds. In all, 1 Ti, 1 Ba and 2 O move by 0.6 to 1.9 Å.", "The crystal's gap in r²SCAN is 2.77 eV, and the swap leaves no level deep in it, and no free electrons or holes.", "A learned potential (PET-OMat) gave DFT its first guesses. It also pushed the atoms around this pair to look for other minima, and the lowest that it reached in that way led DFT to a higher form. Also relaxed: Ba2–Ti (3.41 Å) from a pushed guess, 0.12 eV higher; Ba2–Ti (3.48 Å), 0.83 eV higher. Further pairs were relaxed only with that potential, which puts Ba2–Ti (3.36 Å), Ba1–Ti (3.49 Å), Ba1–Ti (3.55 Å) and Ba1–Ti (3.44 Å) higher, though it can misrank them."]}, "run_times": {"this_property": ["The learned potential PET-OMat, relaxations of a supercell with an antisite pair (108 atoms, 6 defect positions): 96 s on 16 vCPUs (AMD EPYC).", "r²SCAN relaxation in a fixed cell, 4 runs (108 atoms, 9 k-points): from 1.7 min (8 steps) to 1.9 min (7 steps) on 16 vCPUs (AMD EPYC), summing to 7.3 min.", "r²SCAN single point, 8 runs (108 atoms): from 85 s to 2.0 min (both of those: 9 k-points, spin-polarised) on 16 vCPUs (AMD EPYC), summing to 13 min.", "r²SCAN single point, 2 runs (12 atoms): 13 s (81 k-points) and 18 s (144 k-points) on 4 vCPUs (AMD EPYC).", "Together these used 5.9 vCPU-hours.", "Its runs, timed or not, include those on the perfect crystal."]}}